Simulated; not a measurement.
{"formula": "La2RuAu3Al4", "space_group": "P-4m2", "property": "optical response and colour of a metal", "method": {"name": "r²SCAN", "program": "dft", "known_error": "In our tests on 21 metals, its reflectance near 633 nm missed the measured one by 4 percentage points in the median, but by 19 to 28 in copper, TiN and AuAl₂, and in an earlier test by 38 in VN."}, "notes": ["The spectrum is that of independent particles, without local fields or spin–orbit coupling. The free electrons' damping isn't calculated, but taken as 0.1 eV. The transitions between bands are smeared by 0.1 eV, and their lifetimes, which would smooth peaks and dips, are left out.", "A reflectance is a flat surface's at normal incidence, and the colour is that of its mirror reflection in daylight. They and ε are means over polarisations. The film is free-standing and has that mean ε, and the sunlight is AM1.5G. The sphere is far smaller than the wavelength, and a value for a range is a mean over photon energy.", "r²SCAN puts the filled d bands of Au too high, so any transitions from them begin too low, in a true metal by some tenths of an eV. r²SCAN misplaces the f levels of La, so the transitions from or to them are unreliable.", "The lowest plasmon is taken as the first energy at which ε₁ rises through zero with an ε₂ under 2, or under 5 if that zero is sharp. The strongest peak of energy loss can lie far higher. Over 8 eV ε₁ often grazes zero, so the plasmon can be many eV wide, and another zero could have counted. Its energy hasn't been tested against measurement."], "values": {"unscreened_plasma_energy_of_free_electrons_eV": 3.51, "least_unscreened_plasma_energy_over_polarisations_eV": 2.4, "polarisation_of_plasmon_and_onset": "across c", "lowest_plasmon_eV": 13.22, "interband_onset_eV": null, "reflectance_percent": {"450 nm": 52, "550 nm": 53, "633 nm": 53, "650 nm": 52}, "permittivity_at_633_nm": {"ε1": -0.29, "ε2": 19}, "interband_ε2": {"0.5 eV": 65, "0.75 eV": 55, "1 eV": 39, "1.25 eV": 26, "1.5 eV": 20, "2 eV": 19, "3 eV": 8.7, "5 eV": 6.9}, "plasmonic_quality_−ε1/ε2_at_633_nm": 0.02, "colour_CIELAB": {"L*": 78, "a*": -1, "b*": 1, "C*": 1}, "sunlight_absorbed_by_an_opaque_piece_percent": 41, "daylight_through_a_10_nm_film_percent": 26, "width_of_hyperbolic_range_eV": 0.0, "absorption_of_a_small_sphere_in_water_um2_per_um3": {"400 to 700 nm": 20, "700 to 1350 nm": 5.9}, "mean_interband_ε2_from_800_to_2500_nm": 39}, "structure": {"cell": {"a": 4.357, "c": 10.611}, "sites": [["La", "2g", 0, 0.5, 0.247], ["Ru", "1a", 0, 0, 0], ["Au", "1b", 0.5, 0.5, 0], ["Au", "2g", 0, 0.5, 0.6343], ["Al", "1c", 0.5, 0.5, 0.5], ["Al", "1d", 0, 0, 0.5], ["Al", "2g", 0, 0.5, 0.8776]], "relaxed_in": "r²SCAN", "starting_structure": "a calculated one from the Alexandria database"}, "ground_state": {"method": "r²SCAN", "program": "dft", "energy_above_hull_meV_per_atom": 65, "magnetic_order": "none"}, "notes_on_the_results": {"notes": ["The free electrons' plasma energy is 3.51 eV (4.0 across c and 2.4 along c). The plasmon is given for light polarised across c, where the crystal conducts best. That polarisation's ε₁ first rises through zero at 1.76 eV, but with an ε₂ of 18 that is too damped to count as a plasmon. The lowest zero that is sharp, or has little loss, is the plasmon at 13.22 eV.", "For light polarised across c, the ε₂ of the transitions between bands is already over 1 at 0.3 eV, the lowest energy that is looked at, so no onset is given. A clear window, in which it stays under 1 just above the plasmon, is looked for only where the plasmon lies under 5 eV.", "At 633 nm, by axis, ε is 0.28 + 21i across c and −1.4 + 15i along c. Depending on the polarisation, it reflects 54% across c and 51% along c, a contrast of 3 points.", "The absorption of a small sphere of it in water has no strong, clear peak between 0.5 and 5 eV, but rises to 71 μm² per μm³ by 5 eV. The sphere's plasmon needs ε₁ near −3.5 and a small ε₂.", "From 4.33 eV to 4.59 eV, ε₁ is negative for one polarisation and positive for another, and that is the widest of several such stretches. But to count as hyperbolic it has to be larger in size than ε₂ in both, and no such range is 0.05 eV wide. Within that stretch it comes nearest at 4.43 eV, where ε is −0.84 + 9.7i across c and 0.84 + 9.8i along c."]}, "run_times": {"this_property": ["r²SCAN single point with independent-particle optics (10 atoms, 294 k-points, 147-point k-mesh for the optics, 143 bands, k·p interpolation between the k-points): 82 s on 4 vCPUs (AMD EPYC)."]}}